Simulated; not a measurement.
{"material": "amorphous SiO₂/largely crystalline HfO₂ with an oxide layer of 75% Lu and 25% V", "family": "dipole layers between amorphous silica and largely crystalline hafnia", "design": {"dopant": "Lu", "codopant": "V", "share": 25}, "added_cations_1e14_per_cm2": {"Lu": 5.44, "V": 1.81}, "method": "Learned potentials made this structure. NEP89 quenched the two films, and PET-MAD relaxed them, and then, with every mass set to 25 u, melted the middle of the stack at 5000 K, held it at 3200 K for 4.5 ps, cooled it to 1400 K in 9 ps and then to 100 K, and relaxed it. r²SCAN at 500 eV (PAW, Γ point, dipole correction) then relaxed it for up to 12 steps, towards 0.12 eV/Å. Atoms tagged 0 stayed where the potentials put them, and those tagged 2 moved as one body. The undoped stacks' and crystalline oxides' values were calculated beforehand in the DFT code, with the same PAW files. A threshold shift is the vacuum step of a blank, which is the same stack with a layer of HfO₂, less this stack's.", "check_against_measurements": "This method missed its check: for six elements, differences between mean shifts were 0.32 V off, where 0.25 was allowed and predicting no change gives 0.44. That supports a large change's direction, and not its size. The other quantities are unchecked. No measured shift was compared for Lu. No measured shift was compared for V.", "limits": "There is no silicon channel, gate metal or fixed charge, and the layer was put at the interface by hand. The potentials have no explicit long-range electrostatics. PET-MAD's energies favour large dipoles more than r²SCAN's do, so it probably exaggerates differences between layers. The slab's free faces can set its gap. The melt's height is fixed by an assumed volume for each oxide, which the added thickness mostly repeats.", "note": "This is one small glass. Its step scatters from glass to glass by 0.6 to 1.2 V, depending on the layer, so only the mean of many is a prediction. A state's shares are as the DFT code divides it among the atoms, and another division would give other shares.", "zero_of_the_shifts": "The blank only adds HfO₂ to HfO₂, which should shift nothing, yet its vacuum step lies 0.26 ± 0.05 V from that of the stack with no layer, for an unknown cause. So the zero of these shifts is unsure by about that much, and those from the blank were mostly more negative than the measured ones. This layer's mean shift is negative from the blank and positive from the stack with no layer, so the calculation doesn't show which way it moves a threshold.", "threshold_shift_of_all_cells_V": {"mean": -0.107, "standard_error": 0.081, "cells": 127, "mean_from_the_stack_with_no_layer": 0.166}, "r2SCAN": {"vacuum_step_hafnia_less_silica_eV": -0.321, "slab_gap_eV": 1.311, "highest_filled_state_shares": {"O": 0.96, "Si": 0.0, "Hf": 0.04, "Lu": 0.0, "V": 0.0}, "lowest_empty_state_shares": {"O": 0.25, "Si": 0.01, "Hf": 0.02, "Lu": 0.01, "V": 0.71}, "threshold_shift_V": -1.374, "largest_force_left_eV_per_angstrom": 0.196, "dopants": {"Lu": {"effective_coordination_number": 4.94, "oxygen_bond_angstrom": 2.19, "share_of_its_oxygens_on_Si": 0.58, "share_of_its_oxygens_on_Hf": 0.38}, "V": {"effective_coordination_number": 4.24, "oxygen_bond_angstrom": 1.748, "share_of_its_oxygens_on_Si": 0.22, "share_of_its_oxygens_on_Hf": 0.56}}, "Si_O_Si_bridges": 41, "oxygens_on_one_Si": 14, "O_O_bonds": 0}, "structure_from_the_learned_potentials": {"cell_angstrom": [10.5, 10.5, 29.0], "elements": "O O O O O Si Si O O O O O O O Si O O Si O O O Si Si Si Si O O Si O O O Si O Si O O O O O O O Si O O O Si O Si O O Si Si O O Si O Si O O Si Si O O O Si O Si O O Si O Si O O O O Hf Hf O Hf Hf O O O O O O O O Hf O O Hf Hf O Hf O Hf Hf O O O Hf O Hf Hf O Hf O Hf O O O O Hf O Hf Hf O Hf O Hf O Hf O O O O O O O O O O O O O O O Hf Hf Hf O O O Lu V O O O O O Lu Lu Lu O O O O V O Lu O O Lu O", "tags": "0001000011000001111000010111010011111001001001101011111011010011100111102112122122111112222121222111112112221121221212221112111222121122212121121111111111111111111111", "positions_angstrom": [[8.595, 2.858, 5.077], [7.49, 2.323, 7.387], [4.572, 2.184, 7.672], [1.942, 8.121, 15.297], [8.938, 7.068, 8.328], [7.246, 3.088, 5.978], [4.482, 1.883, 6.082], [7.182, 4.684, 6.261], [0.873, 5.49, 12.548], [2.463, 0.783, 9.606], [0.291, 10.341, 7.742], [3.583, 8.041, 5.625], [9.866, 8.601, 6.035], [5.073, 6.066, 6.189], [10.054, 2.414, 5.679], [10.022, 3.468, 13.647], [9.339, 9.548, 10.278], [4.758, 3.163, 9.016], [2.574, 8.837, 10.451], [5.875, 2.416, 5.398], [7.478, 7.368, 6.227], [3.532, 6.531, 6.229], [8.811, 2.454, 8.309], [5.45, 0.632, 10.71], [6.568, 6.095, 6.764], [8.778, 3.635, 9.367], [1.739, 0.135, 12.427], [4.552, 5.898, 13.088], [2.935, 6.519, 7.75], [3.722, 4.395, 9.237], [10.207, 0.818, 5.341], [3.209, 9.513, 6.213], [3.406, 5.911, 11.936], [8.276, 10.187, 11.388], [8.376, 6.88, 12.922], [7.053, 0.517, 10.703], [9.094, 1.169, 9.19], [2.65, 5.409, 5.415], [6.499, 6.269, 8.385], [6.237, 3.772, 9.282], [4.184, 0.282, 5.837], [2.167, 3.931, 5.956], [1.548, 5.638, 10.001], [8.343, 9.506, 7.854], [10.048, 2.59, 7.289], [7.711, 6.691, 9.359], [5.889, 3.144, 16.292], [9.527, 10.202, 8.751], [7.372, 3.303, 11.728], [0.786, 3.398, 5.253], [3.326, 8.218, 14.52], [2.096, 9.07, 11.993], [9.081, 0.413, 12.552], [3.401, 8.763, 12.989], [0.553, 4.632, 13.877], [2.064, 4.099, 7.591], [3.198, 9.89, 9.336], [4.808, 10.027, 9.719], [1.741, 9.798, 5.617], [2.047, 5.113, 11.505], [8.673, 8.107, 7.059], [3.147, 9.31, 7.815], [7.844, 5.562, 10.505], [4.828, 0.559, 12.218], [7.168, 7.492, 11.999], [3.262, 2.797, 5.552], [2.335, 5.307, 8.662], [8.896, 0.368, 17.154], [7.283, 7.854, 10.408], [7.493, 3.977, 10.309], [7.261, 9.121, 12.428], [0.245, 10.005, 6.151], [3.894, 2.766, 23.856], [5.767, 2.895, 20.231], [2.844, 4.577, 19.327], [1.453, 2.765, 23.917], [10.12, 1.182, 18.916], [2.602, 4.515, 23.491], [9.102, 8.014, 21.902], [1.491, 9.002, 18.595], [0.014, 6.264, 22.392], [9.143, 9.77, 23.853], [5.296, 7.83, 18.192], [2.209, 3.535, 11.604], [5.337, 6.194, 20.263], [5.85, 9.755, 20.261], [1.816, 4.454, 14.873], [9.142, 2.769, 23.855], [6.701, 2.767, 23.91], [2.601, 1.014, 23.49], [6.382, 1.017, 22.092], [8.193, 6.683, 16.507], [7.848, 4.516, 23.484], [4.005, 5.962, 18.548], [1.452, 9.763, 23.915], [0.015, 2.766, 22.386], [9.105, 1.023, 21.899], [0.946, 4.392, 19.42], [6.475, 1.121, 19.821], [8.03, 8.365, 18.635], [3.521, 5.345, 16.729], [0.302, 10.01, 19.915], [2.601, 8.013, 23.492], [0.605, 2.58, 17.626], [9.315, 6.51, 18.675], [5.264, 6.267, 22.382], [6.378, 4.517, 22.093], [7.849, 8.016, 23.484], [8.397, 2.979, 16.109], [7.315, 4.57, 16.657], [3.854, 1.017, 21.905], [10.397, 8.038, 17.617], [6.702, 6.267, 23.908], [3.895, 9.769, 23.862], [8.582, 8.943, 16.779], [3.853, 8.021, 21.905], [6.512, 7.9, 19.856], [7.851, 1.017, 23.482], [1.13, 1.016, 22.101], [0.017, 9.764, 22.386], [0.102, 6.108, 20.165], [6.831, 4.669, 19.87], [0.987, 0.1, 17.459], [5.264, 2.766, 22.383], [10.27, 5.883, 14.801], [8.341, 4.61, 18.468], [0.184, 2.686, 20.176], [1.128, 4.517, 22.105], [1.454, 6.264, 23.923], [3.897, 6.267, 23.859], [3.272, 9.838, 18.318], [6.702, 9.767, 23.91], [2.431, 7.222, 18.288], [0.527, 1.092, 15.036], [9.099, 4.523, 21.9], [3.85, 4.521, 21.902], [9.143, 6.266, 23.864], [5.879, 5.028, 18.131], [1.13, 8.011, 22.104], [7.194, 1.417, 16.408], [5.263, 9.768, 22.387], [4.87, 9.55, 17.309], [2.946, 1.862, 16.092], [6.38, 8.018, 22.093], [6.89, 1.306, 14.435], [3.916, 3.742, 15.452], [1.334, 1.497, 16.438], [0.794, 8.334, 12.526], [8.201, 1.661, 19.233], [7.644, 5.152, 14.663], [4.756, 2.079, 10.279], [5.81, 6.78, 12.463], [5.86, 10.099, 13.853], [2.819, 1.64, 11.452], [8.006, 3.1, 13.68], [9.158, 8.433, 14.88], [4.846, 4.44, 13.673], [6.776, 9.688, 16.057], [0.26, 5.304, 17.754], [8.731, 6.613, 14.651], [4.332, 9.286, 15.315], [1.575, 6.257, 16.361], [7.848, 6.393, 20.172], [4.08, 6.781, 14.405], [0.03, 9.911, 13.694], [5.828, 0.77, 17.916]]}, "structure_after_r2SCAN": {"cell_angstrom": [10.5, 10.5, 29.0], "elements": "O O O O O Si Si O O O O O O O Si O O Si O O O Si Si Si Si O O Si O O O Si O Si O O O O O O O Si O O O Si O Si O O Si Si O O Si O Si O O Si Si O O O Si O Si O O Si O Si O O O O Hf Hf O Hf Hf O O O O O O O O Hf O O Hf Hf O Hf O Hf Hf O O O Hf O Hf Hf O Hf O Hf O O O O Hf O Hf Hf O Hf O Hf O Hf O O O O O O O O O O O O O O O Hf Hf Hf O O O Lu V O O O O O Lu Lu Lu O O O O V O Lu O O Lu O", "tags": "0001000011000001111000010111010011111001001001101011111011010011100111102112122122111112222121222111112112221121221212221112111222121122212121121111111111111111111111", "positions_angstrom": [[8.595, 2.858, 5.077], [7.49, 2.323, 7.387], [4.572, 2.184, 7.672], [1.521, 8.421, 15.065], [8.938, 7.068, 8.328], [7.246, 3.088, 5.978], [4.482, 1.883, 6.082], [7.182, 4.684, 6.261], [0.94, 5.701, 12.488], [2.424, 0.879, 9.508], [0.291, 10.341, 7.742], [3.583, 8.041, 5.625], [9.866, 8.601, 6.035], [5.073, 6.066, 6.189], [10.054, 2.414, 5.679], [10.063, 3.56, 13.315], [9.268, 9.587, 10.29], [4.748, 3.188, 8.998], [2.361, 8.923, 10.314], [5.875, 2.416, 5.398], [7.478, 7.368, 6.227], [3.532, 6.531, 6.229], [8.811, 2.454, 8.309], [5.353, 0.683, 10.694], [6.568, 6.095, 6.764], [8.774, 3.624, 9.376], [1.494, 0.25, 12.264], [4.406, 6.196, 13.118], [2.935, 6.519, 7.75], [3.72, 4.425, 9.227], [10.207, 0.818, 5.341], [3.209, 9.513, 6.213], [3.455, 6.108, 11.805], [8.206, 10.326, 11.331], [8.242, 6.917, 12.761], [6.962, 0.6, 10.618], [9.104, 1.173, 9.19], [2.65, 5.409, 5.415], [6.499, 6.269, 8.385], [6.228, 3.78, 9.264], [4.184, 0.282, 5.837], [2.167, 3.931, 5.956], [1.53, 5.67, 9.969], [8.343, 9.506, 7.854], [10.048, 2.59, 7.289], [7.696, 6.697, 9.362], [5.692, 3.113, 16.131], [9.527, 10.202, 8.751], [7.313, 3.277, 11.697], [0.786, 3.398, 5.253], [2.967, 8.464, 14.384], [1.836, 9.198, 11.82], [8.975, 0.635, 12.491], [3.123, 8.912, 12.839], [0.505, 4.739, 13.706], [2.064, 4.099, 7.591], [3.122, 9.958, 9.293], [4.713, 10.05, 9.737], [1.741, 9.798, 5.617], [2.101, 5.255, 11.473], [8.673, 8.107, 7.059], [3.147, 9.31, 7.815], [7.852, 5.56, 10.483], [4.701, 0.601, 12.18], [7.054, 7.668, 11.968], [3.262, 2.797, 5.552], [2.335, 5.307, 8.662], [8.703, 0.342, 16.854], [7.135, 7.855, 10.36], [7.479, 3.985, 10.299], [7.262, 9.273, 12.342], [0.245, 10.005, 6.151], [3.488, 2.775, 23.555], [5.484, 2.893, 19.94], [2.545, 4.603, 19.017], [1.047, 2.774, 23.615], [9.828, 1.218, 18.634], [2.196, 4.523, 23.19], [8.696, 8.023, 21.601], [1.189, 9.053, 18.408], [-0.392, 6.273, 22.091], [8.737, 9.778, 23.551], [5.017, 7.854, 17.979], [2.303, 3.69, 11.668], [5.064, 6.192, 19.99], [5.553, 9.764, 19.949], [1.689, 4.505, 14.764], [8.736, 2.778, 23.554], [6.295, 2.776, 23.608], [2.195, 1.023, 23.189], [5.976, 1.026, 21.79], [7.958, 6.668, 16.262], [7.442, 4.525, 23.182], [3.751, 6.013, 18.319], [1.047, 9.772, 23.614], [-0.39, 2.775, 22.085], [8.699, 1.032, 21.597], [0.659, 4.389, 19.126], [6.233, 1.135, 19.597], [7.784, 8.366, 18.411], [3.331, 5.454, 16.501], [-0.084, 10.038, 19.658], [2.195, 8.022, 23.191], [0.355, 2.67, 17.401], [9.048, 6.519, 18.407], [4.858, 6.276, 22.081], [5.972, 4.526, 21.791], [7.443, 8.024, 23.183], [8.204, 2.925, 15.815], [7.132, 4.531, 16.393], [3.448, 1.026, 21.603], [10.153, 8.073, 17.371], [6.296, 6.276, 23.606], [3.489, 9.778, 23.56], [8.3, 8.938, 16.559], [3.447, 8.029, 21.604], [6.258, 7.9, 19.615], [7.445, 1.026, 23.18], [0.724, 1.024, 21.799], [-0.389, 9.773, 22.084], [-0.19, 6.109, 19.886], [6.566, 4.659, 19.593], [0.773, 0.187, 17.264], [4.858, 2.775, 22.082], [10.153, 5.936, 14.618], [8.114, 4.577, 18.195], [-0.168, 2.706, 19.899], [0.722, 4.526, 21.804], [1.049, 6.273, 23.622], [3.491, 6.276, 23.558], [2.975, 9.89, 18.209], [6.296, 9.776, 23.609], [2.188, 7.3, 18.04], [0.28, 1.182, 14.843], [8.693, 4.531, 21.598], [3.445, 4.529, 21.601], [8.737, 6.275, 23.562], [5.662, 5.073, 17.85], [0.724, 8.02, 21.802], [6.954, 1.407, 16.249], [4.857, 9.776, 22.085], [4.57, 9.617, 17.207], [2.722, 1.907, 15.901], [5.974, 8.026, 21.792], [6.715, 1.19, 14.286], [3.747, 3.81, 15.326], [1.103, 1.59, 16.239], [0.538, 8.439, 12.322], [7.887, 1.696, 18.807], [7.62, 5.098, 14.416], [4.683, 2.131, 10.267], [5.656, 7.244, 12.678], [5.651, 9.996, 13.782], [2.704, 1.725, 11.387], [8.244, 2.634, 13.448], [8.924, 8.458, 14.694], [4.776, 4.782, 13.736], [6.473, 9.652, 15.922], [0.032, 5.368, 17.469], [8.555, 6.548, 14.474], [3.972, 9.473, 15.215], [1.366, 6.386, 16.161], [7.575, 6.37, 19.879], [3.666, 7.001, 14.351], [-0.126, 9.834, 13.709], [5.531, 0.824, 17.714]]}, "run_times": ["melt and quench of 2 cells with the learned potential PET-MAD, 64 runs (166 atoms): 2,154 to 5,784 s each on 4 vCPUs (AMD EPYC, Intel Xeon).", "r²SCAN relaxation, 128 runs (166 atoms): 105 to 1,331 s each on 16 vCPUs (AMD EPYC, Intel Xeon).", "HSE06 single point, 4 runs (166 atoms): 448 to 877 s each on 16 vCPUs (AMD EPYC, Intel Xeon)."]}